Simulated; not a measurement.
{"formula": "LiErO2", "space_group": "P2_1/c", "property": "vacancy", "of": {"defect": "Er vacancy", "ends_as": "another defect, in which one Li atom has moved into the empty site", "charge": 0}, "method": {"name": "r²SCAN supercell, relaxed in a fixed cell", "program": "our DFT code", "known_error": "In 25 pure metals the vacancy's energy was 0.3 eV from the measured one on average and up to 1.1 eV off, and five vacancies other than O's in compounds with a gap were 0.2 to 1.1 eV too low; no alloy or metallic compound was checked, and of magnetic compounds only two oxides, whose O vacancies were 0.3 and 0.9 eV too high."}, "notes": ["It is in a supercell of 96 atoms that repeats every 10.8 Å.", "The 4f electrons of Er are held in the core, so a vacancy's electrons or holes can't change their number here. If they do in the real crystal, the vacancy takes less energy.", "In the compound the chemical potential of Er is at most its element's, and wherever it is lower, the vacancy costs less by as much.", "Only the neutral defect was calculated, though in a crystal with a gap a charged one may cost less.", "The remaining notes are on the crystal's structure and ground state.", "A real form can lie above another if it is made at high pressure or temperature. DFT can also misrank two forms, as r²SCAN puts rutile above anatase, and hcp Co above bcc.", "Er is calculated as trivalent, with its 4f electrons held in the core, so their moment and levels are left out. Its PAW file is pslibrary's, regenerated with an added f projector that was set by agreement with VASP.", "The gap in r²SCAN is usually too narrow, but the 4f levels that are left out, above all Pr's and Tb's, can really lie inside a wide gap, and make the real one narrower still."], "caution": "Some of these results are doubtful; see the notes after them.", "values": {"formation_energy_with_its_atom_put_in_its_element_eV": 13.28, "the_same_with_no_atom_moved_eV": 15.69, "element_as": "hcp Er (space group P6_3/mmc; taken without spin, though weak 5d moments would lower that metal by about 20 meV per atom in r²SCAN with 4f frozen)", "change_of_net_moment_without_4f_moments_muB": 1.0}, "structure": {"cell": {"a": 6.078, "b": 6.09, "c": 6.158, "beta": 119.01}, "sites": [["Li", "4e", 0.2115, 0.1543, 0.4395], ["Er", "4e", 0.2653, 0.6302, 0.5198], ["O", "4e", 0.0453, 0.6091, 0.7361], ["O", "4e", 0.4906, 0.1692, 0.1596]], "relaxed_in": "r²SCAN", "starting_structure": "a measured one from the Crystallography Open Database"}, "ground_state": {"method": "r²SCAN", "program": "our DFT code", "energy_above_hull_meV_per_atom": 13, "magnetic_order_without_4f_moments": "none"}, "notes_on_the_results": {"notes": ["Relaxing moves the nearest atoms: 6 O by between 0.82 Å inwards and 0.15 Å outwards. That counts only the distance from the site, and the whole move is up to 1.49 Å. One Li atom has left its own site and ends in the empty one. The distances that shorten by 0.4 Å or more, to under 3.6 Å, are 1 Li–Li from 3.94 to 2.45 Å, 1 Er–Li from 5.54 to 3.19 Å, 1 O–O from 2.89 to 1.38 Å, 1 Li–O from 4.64 to 2.04 Å, 1 Li–Li from 5.17 to 2.74 Å, 1 Li–O from 2.95 to 2.08 Å and 13 more, which may include new bonds. Further out, 2 Li move by 0.8 to 3.0 Å.", "The crystal's gap in r²SCAN is 4.85 eV, and the vacancy leaves 1.0 empty states in it, about 0.7 eV above the valence band. Further empty levels lie down to about 0.3 eV under the conduction band, and its filled levels lie up to about 0.2 eV above the valence band.", "Many real oxides, nitrides and halides trap a hole on one or two anions beside a cation's vacancy, and a functional without exact exchange tends to spread it. So such a vacancy's empty levels may lie much deeper in the gap, and nothing here shows that it is a shallow acceptor.", "A learned potential (PET-OMat) gave DFT its first guess. It also pushed the atoms around this vacancy to look for other minima, and the lowest that it reached in that way led DFT to a higher form. Eight further starting structures for DFT had a new bond between two of the vacancy's anions, or one anion moved into the empty site. One of the second kind gave the lowest form. Also relaxed: the same site from a starting structure with bonded anions, 0.08 eV higher (its largest move is Li's 3.48 Å and its shortest new contact is O–O at 1.35 Å); the same site from a starting structure with an anion in the empty site, 0.18 eV higher (its largest move is Li's 2.59 Å and its shortest new contact is O–O at 1.36 Å); the same site from a pushed guess, 0.21 eV higher (its largest move is O's 2.66 Å and its shortest new contact is O–O at 1.36 Å); the same site from a starting structure with bonded anions, 0.38 eV higher; the same site from a starting structure with bonded anions, 0.49 eV higher; the same site from a starting structure with an anion in the empty site, 0.55 eV higher; the same site from its first guess, 0.61 eV higher; the same site from a starting structure with bonded anions, 0.73 eV higher; the same site from a starting structure with an anion in the empty site, 0.83 eV higher.", "The remaining notes are on the crystal's structure and ground state.", "The crystal lies 13 meV per atom above another structure of this formula, one built by analogy with a form of LiDyO₂, in space group Pnma."]}, "run_times": {"this_property": ["The learned potential PET-OMat, relaxations of a supercell with a vacancy (95 atoms, 1 defect position): 2.0 min on 16 vCPUs (Intel Xeon).", "Our DFT code, r²SCAN relaxation in a fixed cell, 23 runs (6 k-points): from 29 s (96 atoms, 6 steps) to 4.8 min (95 atoms, spin-polarised, 34 steps) on 16 vCPUs, summing to 40 min.", "Our DFT code, r²SCAN single point, 30 runs (95 atoms, spin-polarised): from 26 s (6 k-points) to 53 s (16 k-points) on 16 vCPUs (AMD EPYC), summing to 20 min.", "Our DFT code, r²SCAN single point, 2 runs (16 atoms): 8 s (36 k-points) and 12 s (96 k-points) on 4 vCPUs (AMD EPYC).", "Together these used 17 vCPU-hours.", "Its runs, timed or not, include those on the perfect crystal, but not any shared ones behind its element's energy."]}}